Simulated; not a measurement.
{"series": "Mo(OH)* → Mo* + OH*, on the clean faces of conductors", "what_changes": "the face", "about": "These values are gathered from the members' own records, and the series may have further members that aren't given here. A pair of members is compared in the methods that have both. The methods disagree on it if two put it in opposite orders, each by more than any stated margin, and it's otherwise too close to tell if one is within that margin. Signs are counted likewise. A percentage is null where the mean size is within the margin. Agreement between methods doesn't show that they're right.", "quantities": [{"quantity": "the reaction's energy, in eV", "methods_and_checks": ["Plane-wave PAW DFT. rev-vdW-DF2 made the structures and vibrations, from starts that learned potentials proposed, and r²SCAN+rVV10, optB88-vdW and RPBE are single points on those structures. optB88-vdW is close kin to rev-vdW-DF2, so their agreement shows little, and RPBE has no dispersion, so it binds large fragments too weakly. A star marks what is adsorbed. Each fragment is alone in its cell on a clean face, where a film that grows is crowded and rough. Energies are electronic, with no zero-point energy unless they say so. Against 9 binding energies of H, O and small molecules on Ru, Rh and Ir, derived from measurements, the mean absolute error was 0.33 eV (29% of the mean size) in rev-vdW-DF2, 0.49 (43%) in r²SCAN+rVV10, 0.33 (29%) in optB88-vdW and 0.29 (25%) in RPBE. In rev-vdW-DF2, all of them were too strong. RPBE's error is mostly that of NH₃ and two alkanes, which it binds too weakly or not at all. In rev-vdW-DF2, 7 differences between them of over 0.2 eV (0.61 on average) were 25% off, and 100% had the right sign. So rev-vdW-DF2 missed our pass mark (0.2 eV and 25%, with differences under 50% off and 85% right in sign). Trends between faces are barely tested. No measured case had a halogen, a precursor or a large ligand, or was on Mo or a compound. In all 26 whole reactions that were checked against tabulated enthalpies (of metal halides, carbonyls and RuO₄), all four methods put the way from the gaseous precursor to the film too far uphill, by a mean 1.6 to 1.9 eV a molecule (47% to 57% of the mean size). Their spread doesn't show this error, and how it's shared among the steps is unknown."], "members": [{"member": "Mo(110)", "rev-vdW-DF2": -0.37, "r²SCAN+rVV10": -0.44, "optB88-vdW": -0.37, "RPBE": -0.25}, {"member": "Mo(111)", "rev-vdW-DF2": 0.33, "r²SCAN+rVV10": 0.36, "optB88-vdW": 0.31, "RPBE": 0.37}, {"member": "Mo(321)", "rev-vdW-DF2": -0.21, "r²SCAN+rVV10": -0.19, "optB88-vdW": -0.22, "RPBE": -0.31}, {"member": "Mo₃Si(110)", "rev-vdW-DF2": 0.55, "r²SCAN+rVV10": 0.57, "optB88-vdW": 0.54, "RPBE": 0.59}, {"member": "Mo₅Si₃(110)", "rev-vdW-DF2": 0.68, "r²SCAN+rVV10": 0.68, "optB88-vdW": 0.67, "RPBE": 0.85}, {"member": "hexagonal MoSi₂(10-11)", "rev-vdW-DF2": 0.34, "r²SCAN+rVV10": 0.48, "optB88-vdW": 0.27, "RPBE": 0.6}, {"member": "tetragonal MoSi₂(110)", "rev-vdW-DF2": 0.62, "r²SCAN+rVV10": 0.67, "optB88-vdW": 0.63, "RPBE": 0.88}, {"member": "tetragonal MoSi₂(112)", "rev-vdW-DF2": 0.18, "r²SCAN+rVV10": 0.13, "optB88-vdW": 0.16, "RPBE": 0.18}, {"member": "β-Mo₂N(001)", "rev-vdW-DF2": 0.71, "r²SCAN+rVV10": 0.82, "optB88-vdW": 0.69, "RPBE": 0.99}], "agreement": {"margin": 0.05, "all methods but RPBE": {"on_each_member's_sign": {"agree": 9, "disagree": 0}, "on_each_pair's_order": {"agree": 33, "disagree": 0, "too_close_to_tell": 3}}, "all methods": {"on_each_member's_sign": {"agree": 9, "disagree": 0}, "on_each_pair's_order": {"agree": 31, "disagree": 1, "too_close_to_tell": 4}}, "r²SCAN+rVV10 against rev-vdW-DF2": {"on_each_member's_sign": {"agree": 9, "disagree": 0}, "on_each_pair's_order": {"agree": 33, "disagree": 0, "too_close_to_tell": 3}, "mean_difference": 0.0278, "mean_absolute_difference_as_percent_of_the_mean_size": 12.3, "mean_absolute_difference_in_changes_between_members_as_percent_of_their_mean_size": 17.7}, "optB88-vdW against rev-vdW-DF2": {"on_each_member's_sign": {"agree": 9, "disagree": 0}, "on_each_pair's_order": {"agree": 33, "disagree": 0, "too_close_to_tell": 3}, "mean_difference": -0.0167, "mean_absolute_difference_as_percent_of_the_mean_size": 4.3, "mean_absolute_difference_in_changes_between_members_as_percent_of_their_mean_size": 5.1}, "RPBE against rev-vdW-DF2": {"on_each_member's_sign": {"agree": 9, "disagree": 0}, "on_each_pair's_order": {"agree": 31, "disagree": 1, "too_close_to_tell": 4}, "mean_difference": 0.119, "mean_absolute_difference_as_percent_of_the_mean_size": 31.8, "mean_absolute_difference_in_changes_between_members_as_percent_of_their_mean_size": 35.5}}}, {"quantity": "the barrier, as the rise from the reactants to the highest of them, the top and the products, in eV", "methods_and_checks": ["Plane-wave PAW DFT. rev-vdW-DF2 made the structures and vibrations, from starts that learned potentials proposed, and r²SCAN+rVV10, optB88-vdW and RPBE are single points on those structures. optB88-vdW is close kin to rev-vdW-DF2, so their agreement shows little, and RPBE has no dispersion, so it binds large fragments too weakly. A star marks what is adsorbed. Each fragment is alone in its cell on a clean face, where a film that grows is crowded and rough. Energies are electronic, with no zero-point energy unless they say so. Against 15 barriers of small molecules on Ru, Rh, Ir and NiAl, derived from measurements (three are those of functionals that match molecular beams, one of them RPBE), the mean absolute error was 0.41 eV (46% of the mean size) in rev-vdW-DF2, 0.50 (55%) in r²SCAN+rVV10, 0.35 (39%) in optB88-vdW and 0.16 (18%) in RPBE. On average rev-vdW-DF2 put the 7 from the gas 0.56 eV (77%) too low, the 5 splittings on the surface 0.29 eV (31%) too low and the 3 recombinations 0.28 eV (22%) too high. In rev-vdW-DF2, 29 differences between them of over 0.2 eV (0.87 on average) were 58% off, and 86% had the right sign. So rev-vdW-DF2 missed our pass mark (0.2 eV and 25%, with differences under 50% off and 85% right in sign). RPBE met it. Trends between faces are barely tested. No measured case had a halogen, a precursor or a large ligand, or was on Mo or a silicide. In all 26 whole reactions that were checked against tabulated enthalpies (of metal halides, carbonyls and RuO₄), all four methods put the way from the gaseous precursor to the film too far uphill, by a mean 1.6 to 1.9 eV a molecule (47% to 57% of the mean size). Their spread doesn't show this error, and how it's shared among the steps is unknown."], "members": [{"member": "Mo(110)", "rev-vdW-DF2": 0.28, "r²SCAN+rVV10": 0.25, "optB88-vdW": 0.27, "RPBE": 0.31}, {"member": "Mo(111)", "rev-vdW-DF2": 0.68, "r²SCAN+rVV10": 0.79, "optB88-vdW": 0.65, "RPBE": 0.62}, {"member": "Mo(321)", "rev-vdW-DF2": 0.48, "r²SCAN+rVV10": 0.52, "optB88-vdW": 0.48, "RPBE": 0.42}, {"member": "Mo₃Si(110)", "rev-vdW-DF2": 0.7, "r²SCAN+rVV10": 0.69, "optB88-vdW": 0.7, "RPBE": 0.78}, {"member": "Mo₅Si₃(110)", "rev-vdW-DF2": 0.93, "r²SCAN+rVV10": 0.93, "optB88-vdW": 0.92, "RPBE": 1.19}, {"member": "hexagonal MoSi₂(10-11)", "note": "On a rigid slab the saddle has no imaginary mode, so its lowest one is left out of the rates.", "rev-vdW-DF2": 0.72, "r²SCAN+rVV10": 0.87, "optB88-vdW": 0.62, "RPBE": 1.03}, {"member": "tetragonal MoSi₂(110)", "rev-vdW-DF2": 0.87, "r²SCAN+rVV10": 0.85, "optB88-vdW": 0.9, "RPBE": 1.17}, {"member": "tetragonal MoSi₂(112)", "note": "The saddle's mode hardly changes the reacting Mo–O distance, so it's mainly another motion, such as a turn, a slide or an approach to the slab.", "rev-vdW-DF2": 1.27, "r²SCAN+rVV10": 1.3, "optB88-vdW": 1.25, "RPBE": 1.48}, {"member": "β-Mo₂N(001)", "rev-vdW-DF2": 0.92, "r²SCAN+rVV10": 0.93, "optB88-vdW": 0.9, "RPBE": 1.17}], "agreement": {"margin": 0.05, "all methods but RPBE": {"on_each_member's_sign": {"agree": 9, "disagree": 0}, "on_each_pair's_order": {"agree": 29, "disagree": 1, "too_close_to_tell": 6}}, "all methods": {"on_each_member's_sign": {"agree": 9, "disagree": 0}, "on_each_pair's_order": {"agree": 29, "disagree": 2, "too_close_to_tell": 5}}, "r²SCAN+rVV10 against rev-vdW-DF2": {"on_each_member's_sign": {"agree": 9, "disagree": 0}, "on_each_pair's_order": {"agree": 30, "disagree": 0, "too_close_to_tell": 6}, "mean_difference": 0.0311, "mean_absolute_difference_as_percent_of_the_mean_size": 5.8, "mean_absolute_difference_in_changes_between_members_as_percent_of_their_mean_size": 20.8}, "optB88-vdW against rev-vdW-DF2": {"on_each_member's_sign": {"agree": 9, "disagree": 0}, "on_each_pair's_order": {"agree": 30, "disagree": 0, "too_close_to_tell": 6}, "mean_difference": -0.0178, "mean_absolute_difference_as_percent_of_the_mean_size": 3.2, "mean_absolute_difference_in_changes_between_members_as_percent_of_their_mean_size": 11.1}, "RPBE against rev-vdW-DF2": {"on_each_member's_sign": {"agree": 9, "disagree": 0}, "on_each_pair's_order": {"agree": 30, "disagree": 0, "too_close_to_tell": 6}, "mean_difference": 0.147, "mean_absolute_difference_as_percent_of_the_mean_size": 22.8, "mean_absolute_difference_in_changes_between_members_as_percent_of_their_mean_size": 53.5}}}]}